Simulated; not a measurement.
{"formula": "LaCuP2", "space_group": "P4/nmm", "property": "plasma frequency and Fermi velocity", "method": {"name": "r²SCAN", "program": "The DFT code and BoltzTraP2 26.3.1", "known_error": "In our tests on 28 metals, its plasma frequencies missed the measured ones by 13% in the median and were mostly too high, most of all in the magnets Fe and FeSn, at 1.7 and 2.6 times the measured."}, "notes": ["BoltzTraP2 interpolated the bands from 5950 irreducible k-points. The sums over the Fermi surface are at 300 K, without spin–orbit coupling. The plasma frequency is Drude's, unscreened. All electrons are taken to have one mean free path λ, which isn't calculated. Correlations that make electrons heavier are left out."], "values": {"plasma_frequency_eV": 4.95, "rms_fermi_velocity_1e5_m_per_s": 9.35, "resistivity_times_mean_free_path_1e-16_ohm_m2": 20.8, "lowest_plasma_frequency_eV": 0.9, "highest_plasma_frequency_eV": 6.03, "resistivity_times_mean_free_path_along_best_axis_1e-16_ohm_m2": 14.1, "resistivity_times_mean_free_path_along_worst_axis_1e-16_ohm_m2": 486}, "structure": {"origin_choice": 2, "cell": {"a": 3.843, "c": 10.289}, "sites": [["La", "2c", 0.25, 0.25, 0.2651], ["Cu", "2a", 0.75, 0.25, 0], ["P", "2b", 0.75, 0.25, 0.5], ["P", "2c", 0.25, 0.25, 0.8637]], "relaxed_in": "r²SCAN", "starting_structure": "a calculated one from the Alexandria database"}, "ground_state": {"method": "r²SCAN", "program": "dft", "energy_above_hull_meV_per_atom": 41, "magnetic_order": "none"}, "notes_on_the_results": {"notes": ["The plasma frequency is 6.03 eV in the ab plane and 0.90 along c, with a root mean square of 4.95. On their own k-mesh, these sums have 0.20 states per eV and atom at the Fermi level.", "The resistivity times λ is 14.1 × 10⁻¹⁶ Ω m² in the ab plane and 486 along c, with a harmonic mean of 20.8.", "The remaining notes are on the crystal's structure and ground state.", "The crystal lies 41 meV per atom above another structure of this formula, one built by analogy in space group Pnma."]}, "run_times": {"this_property": ["r²SCAN single point with band energies, 2 runs (8 atoms, 294 k-points): 17 s (bands at 60 k-points) and 17 s (bands at 140 k-points) on 4 vCPUs (AMD EPYC).", "r²SCAN single point with band energies, 13 runs (8 atoms, 294 k-points): from 8 s (bands at 355 k-points) to 19 s (bands at 1,488 k-points) on 16 vCPUs (AMD EPYC), summing to 2.8 min.", "BoltzTraP2, band interpolation and Boltzmann transport, 5 runs (8 atoms, 4 bands): from 5 s (60 irreducible k-points) to 35 s (2,223 irreducible k-points) on 4 vCPUs (AMD EPYC), summing to 61 s.", "BoltzTraP2, band interpolation and Boltzmann transport (8 atoms, 4 bands, 5,950 irreducible k-points): 3.0 min on 32 vCPUs (AMD EPYC).", "Together these used 2.4 vCPU-hours."]}}